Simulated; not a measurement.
{"formula": "Y5AgGa2", "space_group": "I4/mcm", "property": "optical response and colour of a metal", "method": {"name": "r²SCAN", "program": "dft", "known_error": "In our tests on 21 metals, its reflectance near 633 nm missed the measured one by 4 percentage points in the median, but by 19 to 28 in copper, TiN and AuAl₂, and in an earlier test by 38 in VN."}, "notes": ["The spectrum is that of independent particles, without local fields or spin–orbit coupling. The free electrons' damping isn't calculated, but taken as 0.1 eV. The transitions between bands are smeared by 0.1 eV, and their lifetimes, which would smooth peaks and dips, are left out.", "A reflectance is a flat surface's at normal incidence, and the colour is that of its mirror reflection in daylight. They and ε are means over polarisations. The film is free-standing and has that mean ε, and the sunlight is AM1.5G. The sphere is far smaller than the wavelength, and a value for a range is a mean over photon energy.", "The lowest plasmon is taken as the first energy at which ε₁ rises through zero with an ε₂ under 2, or under 5 if that zero is sharp. The strongest peak of energy loss can lie far higher. Over 8 eV ε₁ often grazes zero, so the plasmon can be many eV wide, and another zero could have counted. Its energy hasn't been tested against measurement."], "structure": {"cell": {"a": 7.564, "c": 14.698}, "sites": [["Y", "4c", 0, 0, 0], ["Y", "16l", 0.1701, 0.6701, 0.1449], ["Ag", "4a", 0, 0, 0.25], ["Ga", "8h", 0.3789, 0.8789, 0]], "relaxed_in": "r²SCAN", "starting_structure": "a calculated one from the Alexandria database"}, "values": {"unscreened_plasma_energy_of_free_electrons_eV": 1.64, "polarisation_of_plasmon_and_onset": "none, as they are those of the mean ε", "lowest_plasmon_eV": 12.85, "interband_onset_eV": null, "reflectance_percent": {"450 nm": 38, "550 nm": 53, "633 nm": 63, "650 nm": 64}, "permittivity_at_633_nm": {"ε1": -8.3, "ε2": 11}, "interband_ε2": {"0.5 eV": 82, "0.75 eV": 46, "1 eV": 36, "1.25 eV": 30, "1.5 eV": 27, "2 eV": 10, "3 eV": 6.1, "5 eV": 7.4}, "plasmonic_quality_−ε1/ε2_at_633_nm": 0.74, "colour_CIELAB": {"L*": 78, "a*": 4, "b*": 17, "C*": 17}, "sunlight_absorbed_by_an_opaque_piece_percent": 42, "daylight_through_a_10_nm_film_percent": 45, "width_of_hyperbolic_range_eV": 0.0, "absorption_of_a_small_sphere_in_water_um2_per_um3": {"400 to 700 nm": 31, "700 to 1350 nm": 5.1}, "mean_interband_ε2_from_800_to_2500_nm": 40}, "ground_state": {"method": "r²SCAN", "program": "dft", "energy_above_hull_meV_per_atom": 24, "magnetic_order": "none"}, "notes_on_the_results": {"notes": ["The free electrons' plasma energy is 1.64 eV (1.7 across c and 1.6 along c). The mean ε₁ first rises through zero at 3.02 eV, but with an ε₂ of 6.1 that is too damped to count as a plasmon. The lowest zero that is sharp, or has little loss, is the plasmon at 12.85 eV.", "Up to 8 eV, the mean ε₂ of the transitions between bands has a local peak of 8.5 at 5.4 eV. It is already over 1 at 0.3 eV, the lowest energy that is looked at, so no onset is given. A clear window, in which it stays under 1 just above the plasmon, is looked for only where the plasmon lies under 5 eV.", "At 633 nm, depending on the polarisation, it reflects 66% across c and 58% along c, a contrast of 7 points by the unrounded values.", "The absorption of a small sphere of it in water has no strong, clear peak between 0.5 and 5 eV. The sphere's plasmon needs ε₁ near −3.5 and a small ε₂.", "From 0.49 eV to 1.38 eV, ε₁ is negative for one polarisation and positive for another, and that is the widest of several such stretches. But to count as hyperbolic it has to be larger in size than ε₂ in both, and no such range is 0.05 eV wide. Within that stretch it comes nearest at 0.64 eV, where ε is −16 + 67i across c and 11 + 44i along c."]}, "run_times": {"this_property": ["r²SCAN single point with independent-particle optics (16 atoms, 147 k-points, 268 bands, k·p interpolation between the k-points): 4.0 min on 4 vCPUs (Intel Xeon)."]}}